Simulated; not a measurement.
{"formula": "Cd3TeS2", "space_group": "Fdd2", "property": "point defect", "of": {"defect": "F on S's site", "site": ["S", "8a", 0, 0, 0.6361]}, "method": {"name": "r²SCAN+rVV10 supercell at one k-point, searched from several starting structures in PBEsol, corrected for its size, and set against HSE06's band edges", "program": "VASP 6.6.1, with our DFT code for the band edges and the permittivity, and pydefect 0.10.1 for the correction"}, "notes": ["Charges from +1 to −1 were calculated, in a supercell of 72 atoms whose images lie 12.1 Å apart. There, at one mean-value k-point, away from Γ, VASP relaxed 15 defect structures with PBEsol, and then, with r²SCAN+rVV10, the best at each charge that the defect held. A relaxation stops, often at its first step in the second functional, once it is predicted to gain under 4 meV more in the first or 8 meV in the second, and that gain is counted. One that runs out of steps may have up to 50 meV left. The size correction (after Kumagai and Oba) uses a static permittivity of 9.8 to 9.9 by axis. Of three sites it is on the one that is lowest at a charge of +1, by 0.07 and 0.13 eV in PBEsol. Its other charges were started only there, and on another site its levels may differ.", "Only the nearest neighbours are listed, so longer bonds may be left out.", "The remaining notes are on the crystal's structure and ground state.", "Without spin–orbit coupling, a narrow gap in r²SCAN+rVV10 of a compound of Sb, Te, Hg or Tl can be too wide as well as too narrow."], "values": {"host_band_gap_eV": 1.67, "stable_charges": [1, -1], "transition_levels": [{"charges": "+1/-1", "above_valence_band_eV": 1.48, "below_conduction_band_eV": 0.2}], "formation_energy_with_fermi_level_at_valence_band_top_eV": {"+1": -0.25, "-1": 2.71}, "formation_energy_with_fermi_level_in_mid_gap_eV": 0.59, "growth_for_these_energies": {"favours_the_defect": "most", "chemical_potentials_from_elements_at_0_K_eV": {"F": -3.79, "S": -1.57}, "in_equilibrium_with": ["the phases into which the crystal would decompose, in its place", "elemental Cd", "solid CdS from the Materials Project", "solid CdF₂ from the Materials Project"]}}, "structure": {"cell": {"a": 8.579, "b": 25.74, "c": 12.114}, "sites": [["Cd", "16b", 0.0005, 0.2406, 0], ["Cd", "16b", 0.0184, 0.4186, 0.5164], ["Cd", "16b", 0.0182, 0.0783, 0.511], ["Te", "16b", 0.0017, 0.3295, 0.1331], ["S", "8a", 0, 0, 0.1355], ["S", "8a", 0, 0, 0.6361], ["S", "16b", 0.0006, 0.164, 0.1334]], "relaxed_in": "r²SCAN+rVV10", "starting_structure": "a calculated one from the Alexandria database"}, "ground_state": {"method": "r²SCAN+rVV10", "program": "our DFT code", "energy_above_hull_meV_per_atom": 23, "magnetic_order": "none"}, "notes_on_the_results": {"notes": ["Aligned by the mean electrostatic potential, HSE06's valence-band top lies 0.28 eV below r²SCAN+rVV10's, and its conduction-band bottom 0.22 eV above r²SCAN+rVV10's, whose gap is 1.17 eV with the supercell's settings. These values leave out spin–orbit coupling, which narrows the ground state's gap by 0.10 eV. Unless it is said below, a deep level stays put while those edges move, so its depth changes by that edge's shift.", "The level (+1/−1) takes more than one electron at once (negative U), and there the charge 0 lies 0.18 eV higher by a hydrogen-like estimate.", "At a charge of +1, it has 3 Cd at 2.32 to 2.36 Å, where S had 4 Cd at 2.53 to 2.56 Å (of which 1 Cd is now 3.82 Å away), and lies 0.6 Å off the site. At a charge of −1, it has 3 Cd at 2.20 to 2.45 Å, where S had 4 Cd at 2.53 to 2.56 Å (of which 1 Cd is now 3.40 Å away), and lies 1.4 Å off the site, and 2 Cd atoms have moved 0.6 to 0.8 Å towards the defect's site.", "These energies put the crystal 23 meV per atom above its competing phases of other formulas, which is within the functional's error, so it is taken as level with them, which narrows the chemical potentials' range or fixes them.", "F₂ is taken as no richer than at 1000 K and 1 bar, and all else is at 0 K. With the Fermi level less than 0.25 eV above the valence-band top its energy is below zero, so it would form until it had pushed the Fermi level back."], "on_the_method": {"known_error": "Twenty donors' levels were 0.15 eV from measured ones on average, but the seven deeper than 0.1 eV were 0.4 off and the worst 1.4; formation energies were 0.5 eV off for Schottky and Frenkel pairs, nearly all in halides, and a like calculation of neutral oxygen vacancies was 0.8 eV off."}}, "run_times": {"this_property": ["Our DFT code, r²SCAN single point (24 atoms, 15 k-points): 34 s on 4 vCPUs (AMD EPYC).", "Our DFT code, r²SCAN single point (24 atoms, 75 k-points): 25 s on 16 vCPUs (AMD EPYC).", "Our DFT code, r²SCAN single point with band energies (24 atoms, 15 k-points, bands at 33 k-points): 31 s on 16 vCPUs (AMD EPYC).", "Our DFT code, r²SCAN single point with band energies (24 atoms, 15 k-points, bands at 4 k-points): 37 s on 4 vCPUs (AMD EPYC).", "Our DFT code, HSE06 single point (24 atoms, 32 k-points): 5.4 min on 32 vCPUs (AMD EPYC).", "Our DFT code, r²SCAN single point with band energies (24 atoms, 32 k-points, bands at 4 k-points): 42 s on 4 vCPUs (AMD EPYC).", "Our DFT code, r²SCAN DFPT Γ-point phonons, permittivity and Born charges with their ground state (24 atoms, 48 k-points, further k-points of its own for the field's response): 7.0 min on 16 vCPUs (AMD EPYC).", "pydefect, finite-size charge corrections, 13 runs: 2 s each on 4 vCPUs (Intel Xeon), summing to 26 s.", "Its runs, timed or not, include those on the perfect crystal, and any on an element, but not those behind its hull of competing phases."]}}